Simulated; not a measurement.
{"formula": "Rb3Tl3CdBr8", "space_group": "R-3m", "property": "electric field gradients and quadrupole couplings", "method": {"name": "r²SCAN+rVV10", "program": "dft", "known_error": "In our tests on 74 crystals, 83 quadrupole couplings of various elements lay typically 10% from the measured ones, and within 25% four times in five, though small ones can be far off."}, "notes": ["The gradients are for atoms at rest. Vzz is the tensor's principal value of largest size. A coupling is the size of eQVzz/h, for the isotope's tabulated quadrupole moment Q (Stone, IAEA, INDC(NDS)-0833, 2021). A site's number counts its element's sites in the structure's order.", "Spin–orbit coupling is left out, which can move the gradients at and beside Tl. In our tests it moved some heavy elements' by next to nothing, and Bi's in Bi₂Se₃ by over half.", "We haven't compared a gradient at Tl with measurement, so the known error doesn't cover it.", "The remaining notes are on the crystal's structure and ground state.", "Without spin–orbit coupling, the gap in r²SCAN+rVV10 of a halide of Tl or Pb is typically about 10% too narrow."], "structure": {"cell": {"a": 9.495, "c": 22.626}, "sites": [["Rb", "9d", 0.5, 0, 0.5], ["Tl", "9e", 0.5, 0, 0], ["Cd", "3b", 0, 0, 0.5], ["Br", "6c", 0, 0, 0.2522], ["Br", "18h", 0.1395, 0.8605, 0.5722]], "relaxed_in": "r²SCAN+rVV10", "starting_structure": "a calculated one from the Alexandria database"}, "values": {"sites": {"Rb": {"Vzz_1e21_V_per_m2": 2.86, "asymmetry": 0.6, "isotope": "87Rb", "quadrupole_coupling_size_MHz": 9.24, "highest_NQR_line_MHz": 4.9}, "Tl": {"Vzz_1e21_V_per_m2": 5.89, "asymmetry": 0.7}, "Cd": {"Vzz_1e21_V_per_m2": -0.27, "asymmetry": 0.0}, "Br1": {"Vzz_1e21_V_per_m2": -0.68, "asymmetry": 0.0, "Vzz_axis": "along c", "isotope": "79Br", "quadrupole_coupling_size_MHz": 5.08, "highest_NQR_line_MHz": 2.54}, "Br2": {"Vzz_1e21_V_per_m2": 10.9, "asymmetry": 0.06, "Vzz_axis": "towards a neighbouring Cd", "isotope": "79Br", "quadrupole_coupling_size_MHz": 81.5, "highest_NQR_line_MHz": 40.8}}}, "ground_state": {"method": "r²SCAN+rVV10", "program": "dft", "energy_above_hull_meV_per_atom": 51, "magnetic_order": "none"}, "notes_on_the_results": {"notes": ["By Löwdin's projections, Br1's p orbital along the axis of Vzz holds 1.87 electrons, and the two across it 1.85 each on average; Br2's p orbital along the axis of Vzz holds 1.85 electrons, and the two across it 1.88 each on average. These counts move charge from anions to cations, so they compare only between sites with like neighbours, and to about 0.03 electron. In our tests an imbalance of under 0.2 electron followed the gradient poorly."]}, "run_times": {"this_property": ["r²SCAN+rVV10 single point with electric field gradients (15 atoms, 4×4×4 k-mesh): 29 s on 4 vCPUs (Intel Xeon).", "r²SCAN+rVV10 single point (15 atoms, 4×4×4 k-mesh): 34 s on 4 vCPUs (Intel Xeon).", "Together these used 4.2 vCPU-minutes."]}}